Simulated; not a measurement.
{"material": "amorphous Hf₅₇Al₄₃ oxynitride with 50% N", "nominal_atomic_percent": {"Al": 17.71, "Hf": 23.48, "N": 29.41, "O": 29.41}, "how_its_cells_were_made": "The learned potential PET-MAD-S 1.6 cooled 6 melts of about 102 atoms (starting temperature 4000 to 4500 K) at 88 to 99 K/ps, with its pressure corrected to DFT's, to 45% of their starting temperature, and then to 300 K in a few ps. VASP, in r²SCAN+rVV10 without spin, then relaxed each glass's atoms and volume at 0 K. Springs kept the hot anions from pairing. So fast a quench leaves more disorder than a real glass has, and the composition may really crystallise or unmix.", "cells": 6, "density": {"method": "The volume that VASP's r²SCAN+rVV10 gave after the learned potential's quench.", "known_error": "It was 4% from the measured density (root mean square) in 45 oxide glasses and dense films.", "g_per_cm3": 7.48}, "thermal_conductivity": {"method": "Calculated by the harmonic theory of Allen and Feldman, in r²SCAN+rVV10 without spin, by our plane-wave PAW DFT code. That relaxed each cell's atoms again at its volume, to 0.003 eV/Å, and found its force constants by perturbation theory, at 500 eV and Γ. They were interpolated to 4×4×4 wavevectors, with the long-ranged forces of the Born charges. A mode's diffusivity sums its couplings to the others by the heat flux, and we gave that sum's delta function a Gaussian's standard deviation of 1.3 meV, which is four spacings of the lower half of the modes. The modes have Bose–Einstein statistics, and the structure is frozen at every temperature. Anharmonicity, the long free paths of sound waves, any electrons' heat and a film's interfaces are left out.", "known_error": "It usually reads low, and it failed its check on films. For about 55 bulk oxide glasses at room temperature, it gave a median 0.8 of the measured value, and 0.65 to 1.1 for eight in ten. About a quarter of those were measured as diffusivities, which we multiplied by our own heat capacities. For 19 oxide and nitride films the median was 0.8 too, but that range was 0.5 to 1.6, and it predicted the changes between one laboratory's films no better than assuming none. In–Zn and In–Ga–Zn oxides read 0.45 to 0.75, and no oxide of Hf or Zr could be checked. Other temperatures are nearly unchecked, and the cold values can be much lower still, as Si₃N₄'s was at 100 K.", "numerical_tests": "In tests on three to fourteen oxide cells each, other k-points, a higher cutoff or HSE06 moved the value at 300 K by under 2%. Twice the atoms moved Al₂O₃'s by 2%, and SiO₂'s by −1 ± 8%. VASP's force constants, with our own sum, agreed within 3% in two cells.", "cautions": ["Some of these results are doubtful; see the notes after them."], "at_300_k_w_per_m_k": 0.772, "its_standard_error_over_the_cells": 0.01, "by_cell_at_300_k_w_per_m_k": {"1": 0.815, "2": 0.78, "3": 0.762, "4": 0.75, "5": 0.742, "6": 0.781}, "thermal_diffusivity_at_300_k_mm2_per_s": 0.325, "by_temperature_w_per_m_k": {"100 K": 0.344, "150 K": 0.489, "200 K": 0.608, "250 K": 0.702, "300 K": 0.772, "400 K": 0.863, "500 K": 0.916, "600 K": 0.949}, "notes_on_the_results": {"cautions": ["In cells 3 and 4, some interpolated modes away from Γ are imaginary, and are left out.", "In cell 4, halving or doubling the Gaussian changes the value at 100 K by 11%."]}}, "minimum_thermal_conductivity": {"method": "Cahill and Pohl's formula, for comparison, with the speeds of sound from Voigt's averages of VASP's r²SCAN+rVV10 elastic constants. For those a learned potential proposed how the ions follow a strain.", "known_error": "For about 75 oxides and nitrides, the value at 300 K was a median 1.0 times the measured one, and 0.7 to 1.6 for eight in ten. Such cells' Young's moduli average about a fifth under the measured ones, so the speeds are probably a tenth low.", "longitudinal_and_transverse_speeds_km_per_s": [5.38, 2.88], "at_300_k_w_per_m_k": 1.0, "at_high_temperature_w_per_m_k": 1.2}, "thermodynamics": {"method": "Our harmonic sums over the same r²SCAN+rVV10 modes of our DFT code, at constant volume.", "known_error": "They weren't checked against measurements. They leave out anharmonicity, expansion, the glass transition and the configurational entropy.", "heat_capacity_j_per_g_k": {"100 K": 0.122, "150 K": 0.187, "200 K": 0.241, "250 K": 0.284, "300 K": 0.318, "400 K": 0.362, "500 K": 0.389, "600 K": 0.405}, "vibrational_entropy_at_300_k_j_per_k_and_mole_of_atoms": 17.8, "zero_point_energy_mev_per_atom": 77.2}, "vibrations": {"method": "Our sums over the same harmonic r²SCAN+rVV10 modes and Allen–Feldman diffusivities of our DFT code, with the cells pooled. A participation ratio is 1 where all atoms share a mode's energy equally.", "known_error": "They weren't checked against measurements. In four cells of various glasses, VASP's wavenumbers agreed within about 5 cm⁻¹ (root mean square). So small a cell describes the lowest band poorly, and overstates a localised mode's participation ratio.", "columns": ["per cent of the modes", "their mean diffusivity in mm²/s", "per cent of the conductivity at 300 K", "their mean participation ratio at Γ", "per cent of the infrared intensity at Γ, by the Born charges of every cell"], "by_wavenumber_per_cm": {"0 to 100": [8.3, 0.554, 19.9, 0.18, 0.8], "100 to 200": [16.3, 0.314, 21.3, 0.23, 3.6], "200 to 300": [12.7, 0.274, 13.5, 0.34, 9.5], "300 to 400": [12.7, 0.303, 13.3, 0.35, 15.1], "400 to 500": [13.1, 0.318, 12.4, 0.34, 19.5], "500 to 600": [11.7, 0.303, 9.0, 0.31, 20.5], "600 to 700": [9.8, 0.274, 5.5, 0.28, 14.7], "700 to 800": [8.3, 0.251, 3.4, 0.23, 9.7], "800 to 900": [5.7, 0.206, 1.5, 0.13, 5.4], "900 to 1000": [1.3, 0.105, 0.1, 0.05, 1.1], "1000 to 1100": [0.1, 0.008, 0.0, 0.02, 0.1]}}, "dielectric_response": {"method": "Perturbation theory in r²SCAN+rVV10 by our DFT code, on a shifted 2×2×2 mesh, with the ions' part from the harmonic modes at Γ. One soft mode can dominate that part in a cell, so these are medians over every cell.", "known_error": "These weren't themselves checked against measurements. In 356 oxide cells both constants were a median 2% above those of a method in VASP, whose static constant erred by about 25% against measured oxides. That one was 1.6 to 1.8 times too high for five of nine films with much La or Zr, and only 0.4 to 0.6 of the four highest measured constants, those of Nb₂O₅, SrTa₂O₆, LaLuO₃ and a bismuth borate.", "electronic_dielectric_constant": 5.02, "static_dielectric_constant": 19.1, "mean_born_charges_e": {"Al": 2.9, "Hf": 4.63, "N": -2.98, "O": -2.43}}, "run_times": ["r²SCAN+rVV10 relaxation, perturbation theory with a field and Allen–Feldman sums in our DFT code, 6 runs (102 atoms): 677 to 780 s each on 16 vCPUs (AMD EPYC)."]}